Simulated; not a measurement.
{"formula": "Mn3CuN", "space_group": "Pm-3m", "property": "optical response and colour of a metal", "method": {"name": "r²SCAN", "program": "dft", "known_error": "In our tests on 21 metals, its reflectance near 633 nm missed the measured one by 4 percentage points in the median, but by 19 to 28 in copper, TiN and AuAl₂, and in an earlier test by 38 in VN."}, "notes": ["The spectrum is that of independent particles, without local fields or spin–orbit coupling. The free electrons' damping isn't calculated, but taken as 0.1 eV. The transitions between bands are smeared by 0.1 eV, and their lifetimes, which would smooth peaks and dips, are left out.", "A reflectance is a flat surface's at normal incidence, and the colour is that of its mirror reflection in daylight. They and ε are means over polarisations. The film is free-standing and has that mean ε, and the sunlight is AM1.5G. The sphere is far smaller than the wavelength, and a value for a range is a mean over photon energy. The dip is the lowest clear local minimum from 390 to 750 nm, and its place is only rough.", "r²SCAN puts the filled d bands of Cu too high, so any transitions from them begin too low, in a true metal by some tenths of an eV. These are the figures of the magnetic order that is given, and can change much with that order. The plasma energy and colour can be far off if the moments are false.", "The lowest plasmon is taken as the first energy at which ε₁ rises through zero with an ε₂ under 2, or under 5 if that zero is sharp. The strongest peak of energy loss can lie far higher. Over 8 eV ε₁ often grazes zero, so the plasmon can be many eV wide, and another zero could have counted. Its energy hasn't been tested against measurement.", "The remaining notes are on the crystal's structure and ground state.", "r²SCAN can give a metal moments that are too large, or that the real one lacks, and can choose the wrong order.", "r²SCAN's large moments on Mn made several metals' volumes over 5% too large in our tests."], "caution": "The crystal's structure or ground state is in some doubt; see the notes after the results.", "values": {"unscreened_plasma_energy_of_free_electrons_eV": 3.21, "lowest_plasmon_eV": 13.39, "interband_onset_eV": null, "reflectance_percent": {"450 nm": 39, "550 nm": 48, "633 nm": 47, "650 nm": 47}, "permittivity_at_633_nm": {"ε1": 6.4, "ε2": 18}, "dip_in_reflectance": {"wavelength_nm": 450, "reflectance_percent": 39}, "interband_ε2": {"0.5 eV": 16, "0.75 eV": 22, "1 eV": 18, "1.25 eV": 14, "1.5 eV": 13, "2 eV": 17, "3 eV": 14, "5 eV": 9.0}, "colour_CIELAB": {"L*": 74, "a*": -3, "b*": 7, "C*": 8}, "sunlight_absorbed_by_an_opaque_piece_percent": 54, "daylight_through_a_10_nm_film_percent": 27, "absorption_of_a_small_sphere_in_water_um2_per_um3": {"400 to 700 nm": 15, "700 to 1350 nm": 6.2}, "mean_interband_ε2_from_800_to_2500_nm": 17}, "structure": {"cell": {"a": 3.936}, "sites": [["Mn", "3c", 0, 0.5, 0.5], ["Cu", "1a", 0, 0, 0], ["N", "1b", 0.5, 0.5, 0.5]], "relaxed_in": "r²SCAN", "starting_structure": "a calculated one from the Materials Project"}, "ground_state": {"method": "r²SCAN", "program": "dft", "energy_above_hull_meV_per_atom": 24, "magnetic_order": "ferromagnetic", "kind_of_order_is_decided_in_this_method": false}, "notes_on_the_results": {"notes": ["The mean ε₁ first rises through zero at 0.62 eV, but with an ε₂ of 22 that is too damped to count as a plasmon. The lowest zero that is sharp, or has little loss, is the plasmon at 13.39 eV.", "Up to 8 eV, the mean ε₂ of the transitions between bands has local peaks of 23 at 0.8 eV and 18 at 1.9 eV. It is already over 1 at 0.3 eV, the lowest energy that is looked at, so no onset is given. A clear window, in which it stays under 1 just above the plasmon, is looked for only where the plasmon lies under 5 eV.", "The absorption of a small sphere of it in water has no strong, clear peak between 0.5 and 5 eV, but rises to 52 μm² per μm³ by 5 eV. The sphere's plasmon needs ε₁ near −3.5 and a small ε₂.", "The remaining notes are on the crystal's structure and ground state.", "Learned potentials relaxed some other structures of this formula and put them higher, and DFT didn't calculate them, so one may still be lower.", "The magnetic order is undecided, since the lowest states are too close to rank with confidence."]}, "run_times": {"this_property": ["r²SCAN single point with independent-particle optics (5 atoms, 2,048 k-points, 36 empty bands, spin-polarised): 23 min on 4 vCPUs (Intel Xeon)."]}}